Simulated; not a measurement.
{"formula": "C9H7ClO2", "space_group": "P2_1/c", "property": "electric field gradients and quadrupole couplings", "method": {"name": "r²SCAN+rVV10", "program": "dft", "known_error": "In our tests on 74 crystals, 83 quadrupole couplings of various elements lay typically 10% from the measured ones, and within 25% four times in five, though small ones can be far off."}, "notes": ["The gradients are for atoms at rest. Vzz is the tensor's principal value of largest size. A coupling is the size of eQVzz/h, for the isotope's tabulated quadrupole moment Q (Stone, IAEA, INDC(NDS)-0833, 2021). A site's number counts its element's sites in the structure's order.", "Our tests had no ²H. Where water or a CH₃, NH₃ or NH₄ group turns, a measured coupling is an average, and can be far smaller.", "The remaining notes are on the crystal's structure and ground state.", "In a crystal of molecules, the gap in r²SCAN+rVV10 was typically 35 to 45% narrower than by G₀W₀ in our tests."], "caution": "Some of these results are doubtful; see the notes after them.", "structure": {"cell": {"a": 5.566, "b": 11.186, "c": 11.699, "beta": 99.58}, "sites": [["C", "4e", 0.0303, 0.1778, 0.2225], ["C", "4e", 0.047, 0.185, 0.3576], ["C", "4e", 0.1489, 0.0501, 0.2346], ["C", "4e", 0.1655, 0.0575, 0.3693], ["C", "4e", 0.2896, 0.2323, 0.2343], ["C", "4e", 0.3055, 0.2413, 0.3705], ["C", "4e", 0.3901, 0.1498, 0.9354], ["C", "4e", 0.4091, 0.1067, 0.2456], ["C", "4e", 0.4258, 0.1142, 0.3801], ["H", "4e", 0.094, 0.7193, 0.0973], ["H", "4e", 0.0856, 0.526, 0.6803], ["H", "4e", 0.1231, 0.7061, 0.342], ["H", "4e", 0.1143, 0.514, 0.9236], ["H", "4e", 0.3262, 0.553, 0.5161], ["H", "4e", 0.4145, 0.5916, 0.0568], ["H", "4e", 0.4457, 0.5772, 0.2995], ["O", "4e", 0.2484, 0.0773, 0.9676], ["O", "4e", 0.3722, 0.6349, 0.5495], ["Cl", "4e", 0.3733, 0.1505, 0.6483]], "relaxed_in": "r²SCAN+rVV10", "starting_structure": "a measured one from the Crystallography Open Database"}, "values": {"sites": {"C1": {"Vzz_1e21_V_per_m2": 0.73, "asymmetry": 0.76}, "C2": {"Vzz_1e21_V_per_m2": -0.87, "asymmetry": 0.31}, "C3": {"Vzz_1e21_V_per_m2": -0.92, "asymmetry": 0.07}, "C4": {"Vzz_1e21_V_per_m2": -0.52, "asymmetry": 0.57}, "C5": {"Vzz_1e21_V_per_m2": 3.98, "asymmetry": 0.38}, "C6": {"Vzz_1e21_V_per_m2": -0.78, "asymmetry": 0.46}, "C7": {"Vzz_1e21_V_per_m2": 3.8, "asymmetry": 0.84}, "C8": {"Vzz_1e21_V_per_m2": 0.66, "asymmetry": 0.56}, "C9": {"Vzz_1e21_V_per_m2": 0.78, "asymmetry": 0.78}, "H1": {"Vzz_1e21_V_per_m2": 2.81, "asymmetry": 0.0, "isotope": "2H", "quadrupole_coupling_size_MHz": 0.194, "highest_NQR_line_MHz": 0.146}, "H2": {"Vzz_1e21_V_per_m2": 2.82, "asymmetry": 0.01, "isotope": "2H", "quadrupole_coupling_size_MHz": 0.195, "highest_NQR_line_MHz": 0.147}, "H3": {"Vzz_1e21_V_per_m2": 2.83, "asymmetry": 0.02, "isotope": "2H", "quadrupole_coupling_size_MHz": 0.195, "highest_NQR_line_MHz": 0.148}, "H4": {"Vzz_1e21_V_per_m2": 2.86, "asymmetry": 0.01, "isotope": "2H", "quadrupole_coupling_size_MHz": 0.198, "highest_NQR_line_MHz": 0.149}, "H5": {"Vzz_1e21_V_per_m2": 2.32, "asymmetry": 0.14, "isotope": "2H", "quadrupole_coupling_size_MHz": 0.16, "highest_NQR_line_MHz": 0.126}, "H6": {"Vzz_1e21_V_per_m2": 2.87, "asymmetry": 0.01, "isotope": "2H", "quadrupole_coupling_size_MHz": 0.198, "highest_NQR_line_MHz": 0.149}, "H7": {"Vzz_1e21_V_per_m2": 2.87, "asymmetry": 0.01, "isotope": "2H", "quadrupole_coupling_size_MHz": 0.199, "highest_NQR_line_MHz": 0.149}, "O1": {"Vzz_1e21_V_per_m2": -13.3, "asymmetry": 0.31, "isotope": "17O", "quadrupole_coupling_size_MHz": 8.25, "highest_NQR_line_MHz": 2.43}, "O2": {"Vzz_1e21_V_per_m2": 12.4, "asymmetry": 0.2, "isotope": "17O", "quadrupole_coupling_size_MHz": 7.65, "highest_NQR_line_MHz": 2.28}, "Cl": {"Vzz_1e21_V_per_m2": 32.6, "asymmetry": 0.02, "Vzz_axis": "towards a neighbouring C", "isotope": "35Cl", "quadrupole_coupling_size_MHz": 64.4, "highest_NQR_line_MHz": 32.2}}}, "ground_state": {"method": "r²SCAN+rVV10", "program": "dft", "energy_above_hull_meV_per_atom": 480, "magnetic_order": "none"}, "notes_on_the_results": {"notes": ["Among the atoms of Cl, Vzz lies along 2 different directions.", "By Löwdin's projections, Cl's p orbital along the axis of Vzz holds 1.30 electrons, and the two across it 1.94 each on average. These counts move charge from anions to cations, so they compare only between sites with like neighbours, and to about 0.03 electron. In our tests such counts followed large changes of a gradient, but not always those of about 10%.", "Where the asymmetry is near 1, Vzz's sign and axis say little.", "The remaining notes are on the crystal's structure and ground state.", "Its volume ends 6% smaller than in the measured structure from which it began. The calculation leaves out thermal and zero-point expansion."]}, "run_times": {"this_property": ["r²SCAN+rVV10 single point with electric field gradients (76 atoms, 72 k-points): 21 s on 16 vCPUs (AMD EPYC).", "r²SCAN+rVV10 single point (76 atoms, 72 k-points): 34 s on 16 vCPUs (AMD EPYC).", "Together these used 15 vCPU-minutes."]}}